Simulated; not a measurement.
{"formula": "Li6HgSn", "space_group": "R-3m", "property": "Mössbauer parameters", "of": {"nucleus": "119Sn"}, "method": {"name": "r²SCAN", "program": "dft", "known_error": "In our tests its isomer shifts missed 27 measured ones by 0.12 mm/s on average, and its splittings were typically a quarter off, and too large for tin(II)."}, "notes": ["The parameters are for atoms at rest. Velocities are for the γ ray of 23.87 keV. The splitting has the sign of eQVzz, for the excited level's tabulated quadrupole moment Q of −132 mb (Stone, IAEA, INDC(NDS)-0833, 2021).", "The isomer shift is against CaSnO₃ or SnO₂, from the density at the nucleus by a straight line that is fitted to the measured shifts of 27 sites. How well it ranks similar crystals hasn't been tested.", "Spin–orbit coupling is left out, which can move the gradients at and beside Hg and Sn. In our tests it moved some heavy elements' by next to nothing, and Bi's in Bi₂Se₃ by over half."], "structure": {"cell": {"a": 4.637, "c": 22.617}, "sites": [["Li", "6c", 0, 0, 0.1243], ["Li", "6c", 0, 0, 0.2419], ["Li", "6c", 0, 0, 0.3736], ["Hg", "3a", 0, 0, 0], ["Sn", "3b", 0, 0, 0.5]], "relaxed_in": "r²SCAN", "starting_structure": "a calculated one from the Alexandria database"}, "values": {"sites": {"Sn": {"isomer_shift_mm_per_s": 1.85, "quadrupole_splitting_mm_per_s": -0.49, "Vzz_1e21_V_per_m2": 5.94, "asymmetry": 0, "Vzz_axis": "along c (towards a neighbouring Li)"}}}, "ground_state": {"method": "r²SCAN", "program": "dft", "energy_above_hull_meV_per_atom": 11, "magnetic_order": "none"}, "notes_on_the_results": {"notes": ["At Sn, a coarser mesh of k-points changes the quadrupole splitting by 0.04 mm/s.", "By Löwdin's projections, Sn's valence shell holds 1.59 s and 4.14 p electrons, of which the p orbital along the axis of Vzz holds 1.33 electrons, and the two across it 1.41 each on average. These counts move charge from anions to cations, so they compare only between sites with like neighbours, and to about 0.03 electron. In our tests an imbalance of under 0.2 electron followed the gradient poorly. In a few test crystals an s electron was worth about +3.6 mm/s of shift, and a p electron −0.4."]}, "run_times": {"this_property": ["r²SCAN single point with electric field gradients (8 atoms, 2,916 k-points): 11 s on 16 vCPUs (Intel Xeon).", "r²SCAN single point with electric field gradients (8 atoms, 1,372 k-points): 26 s on 4 vCPUs (Intel Xeon).", "r²SCAN single point (8 atoms, 784 k-points): 17 s on 4 vCPUs (Intel Xeon).", "Together these used 5.8 vCPU-minutes."]}}